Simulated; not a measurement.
{"fragment": "Co(CO)3(NO)", "formula": "CoC3NO4", "covered_by": "I*, 6 in the cell, or 5.4 a nm²", "face": "CoSi₂(111)", "about": "Part of a network of reactions for the thermal atomic layer deposition of CoSi2 on itself. The slab was cut from the crystal at rev-vdW-DF2's lattice (a = 5.349 Å), and is 10.7 Å thick, with its lowest 50% of atoms held and Si outermost. In rev-vdW-DF2 it had the lowest surface energy of 18 endings of 9 low-index faces that aren't polar, each in its smallest cell, at chemical potentials midway between those of the film's equilibria with its two neighbouring solids. In rev-vdW-DF2's tests of this slab with Cl, CO and an adatom, a finer k-mesh than the energies' moved an energy of adsorption by up to 0.02 eV (1.6%), a wider cell (where the site was the same) by 0.01 eV (1.2%), and more held layers by 0.09 eV (7.5%), where the percentages are of those energies' mean size.", "method": "Plane-wave PAW DFT in our DFT code. rev-vdW-DF2 made the structures and vibrations, from starts that learned potentials proposed, and r²SCAN+rVV10, optB88-vdW and RPBE are single points on those structures. optB88-vdW is close kin to rev-vdW-DF2, so their agreement shows little. RPBE has no dispersion, so it binds large fragments too weakly, to the slab and to each other. A star marks what is adsorbed. Energies are electronic, with no zero-point energy unless they say so. PET-MAD ran with D3 dispersion. The slab is Co36Si72, with its lowest 54 atoms held, in a cell of 1.12 nm² by 32.5 Å, with a dipole correction. Its k-mesh is 2×2 shifted for structures and 3×3 shifted for energies, which are extrapolated from a Gaussian smearing of 0.2 eV. Each energy had a search for lower electronic states. rev-vdW-DF2's also tested for a magnet, and the other methods have spin only where it found one. In a bond or a structure the slab's atoms are marked (s) and the layer's (l), and z is from the slab's highest atom under the layer alone. Atoms count as bonded within 1.22 times the sum of their covalent radii plus 0.1 Å, and hollows of different stacking aren't told apart. Wavenumbers are with the slab held still, so by the reduced mass the stretch of a bond to one of its atoms is too low, by up to about half where that atom is much the lighter. The layer is held still too, so the stretch of a heavy atom's bond to one of its light atoms can be several times too low. The layer's copies are spectators, and whatever the equation names is added to them. Every structure has that same count, which stay whole on the slab but are arranged anew, and its energy is taken against the layer alone, as its own search arranged it, which needn't be the lowest way. What is added can squeeze the spectators into the rest of a small cell, which can cost more than on a wide face at this coverage. Only a metal atom that is added, bare or in a complex, may bond to spectators, and not if one of its ligands is their like. Any other bond to one counts as another species, and so as another step. Whether such a layer would form, or last at a process's temperature, isn't tested here.", "the_layer_alone_in_rev-vdW-DF2": {"copies_by_their_bonds": {"I to 1 Co and 1 Si": 6}}, "known_errors": ["Against 9 binding energies of H, O and small molecules on Ru, Rh and Ir, derived from measurements, the mean absolute error was 0.33 eV (29% of the mean size) in rev-vdW-DF2, 0.49 (43%) in r²SCAN+rVV10, 0.33 (29%) in optB88-vdW and 0.29 (25%) in RPBE. In rev-vdW-DF2, all of them were too strong. RPBE's error is mostly that of NH₃ and two alkanes, which it binds too weakly or not at all. In rev-vdW-DF2, 7 differences between them of over 0.2 eV (0.61 on average) were 25% off, and 100% had the right sign. So rev-vdW-DF2 missed our pass mark (0.2 eV and 25%, with differences under 50% off and 85% right in sign). Trends between faces are barely tested. No measured case had a halogen, a precursor or a large ligand, or was on Mo or a compound.", "In all 26 whole reactions that were checked against tabulated enthalpies (of metal halides, carbonyls and RuO₄), all four methods put the way from the gaseous precursor to the film too far uphill, by a mean 1.6 to 1.9 eV a molecule (47% to 57% of the mean size). Their spread doesn't show this error, and how it's shared among the steps is unknown.", "That check is of clean faces. Among spectators only two values were checked, water's binding among O on Ru and CO's barrier to burning among O on Rh (with 0.44 of a layer, against the measured 0.5), and the mean absolute error was 0.18 eV (20% of the mean size) in rev-vdW-DF2, 0.33 (37%) in r²SCAN+rVV10, 0.18 (21%) in optB88-vdW and 0.27 (30%) in RPBE. These are too few for a pass.", "A lower arrangement may exist. A fragment that is no step's reactant has seldom had such a start.", "Of 161 random states and tops on covered faces, a search twice as long from another seed found one lower by over 0.1 eV for 29 (18%), by 1.12 eV at most, and only a higher one for 25. It found one for 1 of the 2 that had none.", "In 14 random cases with no spin in the narrower cells, VASP's r²SCAN+rVV10 gave the saddles' heights over their two ends within 0.008 eV of this program's on average (1.0% of their mean size), and 0.04 eV at worst."], "search": "The learned potential PET-MAD relaxed 56 starts, and then 32 changes to the lowest. The starts brought the free molecule down onto the layer or into a hole in it, or took its poses from the clean face, so a lower form may lie behind a barrier. Another learned potential relaxed the lowest again. DFT relaxed 5 of the proposed structures.", "reaction": "Co(CO)3(NO)(g) → Co(CO)3(NO)*", "its_energy_eV": {"covered": {"rev-vdW-DF2": -0.3, "r²SCAN+rVV10": -0.42, "optB88-vdW": -0.44, "RPBE": 0.42, "range": "0.86 eV, 218% of their mean size (0.14 eV without RPBE)", "signs": "differ, but only by RPBE's"}, "clean": {"rev-vdW-DF2": -0.39, "r²SCAN+rVV10": -0.46, "optB88-vdW": -0.52, "RPBE": 0.21}}, "rise_from_the_clean_face_eV": {"rev-vdW-DF2": 0.09, "r²SCAN+rVV10": 0.04, "optB88-vdW": 0.07, "RPBE": 0.21, "range": "0.17 eV, 166% of their mean size (0.05 eV without RPBE)", "signs": "agree"}, "in_rev-vdW-DF2": {"bonded": "it lies clear of the slab", "bonded_on_the_clean_face": "no bond to the slab", "bonds_to_the_slab_Å": "none, and the nearest contact is 3.58 Å", "own_bonds_Å": {"Co1–C2": 1.8, "C2–O3": 1.15, "Co1–C4": 1.79, "C4–O5": 1.15, "Co1–C6": 1.8, "C6–O7": 1.15, "Co1–N8": 1.65, "N8–O9": 1.16}, "bader_charge_e": -0.06, "bader_charges_e": {"Co1": 0.75, "C2": 0.94, "O3": -1.12, "C4": 0.94, "O5": -1.11, "C6": 0.94, "O7": -1.13, "N8": 0.1, "O9": -0.37}, "work_function_eV": {"the_layer_alone": 4.39, "with_it": 4.37}, "wavenumbers_cm-1": "13 19 27 31 36 43 62 68 81 88 90 295 297 322 435 477 482 492 511 514 599 599 633 1843 2004 2010 2072", "to_the_nearest_spectators_Å": ["O3–I(l) 3.65", "O7–I(l) 3.78", "O7–I(l) 3.81"], "structure_Å": "Co1 0.00 0.00 5.34; C2 -0.82 -1.24 4.33; O3 -1.38 -2.04 3.73; C4 1.52 -0.84 5.79; O5 2.49 -1.37 6.10; C6 0.59 1.18 4.12; O7 0.97 1.97 3.38; N8 -0.90 0.63 6.57; O9 -1.54 1.08 7.42; I(l) -2.83 -4.96 2.09; I(l) -1.16 4.81 2.06; I(l) 4.53 1.54 2.11"}, "run_times": ["a search for a fragment's layers with the learned potential PET-MAD (119 atoms): 2,226 s on 16 vCPUs (AMD EPYC).", "anneals by molecular dynamics, and relaxations with a learned potential, and not DFT (114 atoms): 143 s on one shared H100.", "relaxations with a learned potential, and not DFT, 2 runs (114 to 123 atoms): 1 to 2 s each on one shared H100.", "rev-vdW-DF2 relaxation of a slab in our DFT code, 9 runs (114 to 123 atoms): 80 to 1,299 s each on 16 vCPUs (AMD EPYC, Intel Xeon).", "rev-vdW-DF2 single point on a slab in our DFT code, with a search for lower electronic states, 4 runs (114 to 123 atoms): 78 to 607 s each on 16 vCPUs (AMD EPYC, Intel Xeon).", "a search for a fragment's poses with the learned potential PET-MAD (117 atoms): 1,436 s on 16 vCPUs (AMD EPYC).", "a search for a fragment's poses among spectators with the learned potential PET-MAD (123 atoms): 790 s on 16 vCPUs (Intel Xeon).", "r²SCAN+rVV10 single point on a slab in our DFT code, with a search for lower electronic states, 2 runs (114 to 123 atoms): 314 to 531 s each on 16 vCPUs (Intel Xeon).", "optB88-vdW single point on a slab in our DFT code, with a search for lower electronic states, 2 runs (114 to 123 atoms): 96 to 129 s each on 16 vCPUs (AMD EPYC, Intel Xeon).", "RPBE single point on a slab in our DFT code, with a search for lower electronic states, 2 runs (114 to 123 atoms): 82 to 98 s each on 16 vCPUs (Intel Xeon).", "rev-vdW-DF2 force constants of an adsorbate by finite differences in our DFT code, 2 runs (123 atoms): 957 to 1,258 s each on 16 vCPUs (AMD EPYC, Intel Xeon)."]}